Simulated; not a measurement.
{"property": "formation energy and charge levels of a defect in a 2D semiconductor or insulator", "host": "monolayer MoS₂ (2H)", "formula": "MoS2", "defect": "Os on a site of S", "symbol": "Os_S", "series": ["Atoms on a site of S, in monolayer MoS₂, with what is put in changing", "Monolayers with Os on the site of an anion, with the host changing"], "method": "Plane-wave PAW DFT in our DFT code, on a free-standing monolayer that repeats only in its plane, with no symmetry and no vibrations. r²SCAN+rVV10 made 88 rough relaxations in a cell of 48 sites at one k-point, from different sites, remade bonds, random moves and net spins, and from the lowest neutral shapes among 120 relaxations in a learned potential. The search had no starts from the learned potential PET-MAD. In 3,051 other cases its starts gave a neutral form over 0.1 eV (4% of a typical gap) below the other first starts' in 1.0%, and such a form of another defect in 2.4%. That test covered only neutral states. r²SCAN+rVV10 relaxed the lowest few at each charge in the main cell of 108 sites at Γ, and HSE06, which has no dispersion here, relaxed the lowest few of those, and each charge's shape at the next. r²SCAN+rVV10 also tried HSE06's lowest. rev-vdW-DF2 relaxed only r²SCAN+rVV10's lowest, or failing that HSE06's. Each of these three functionals has its own lattice, which is held. Forces were brought under 0.025 eV/Å. The charges from −2 to +2 were tried. The screened hybrid is a single point on HSE06's structure. It is r²SCAN with a share of exact exchange that follows the sheet's calculated screening, from 6% at short range to 100% at long range. Spin–orbit coupling is only in the values that name it, which are single points with any moment along the normal. Each listed charge's lowest state in the main cell was tested by our DFT code's search for lower electronic states. A charged cell is corrected to a lone defect by our own form of the dielectric-slab correction (after Komsa and others, Phys. Rev. X 4, 031044), with r²SCAN+rVV10's static polarisabilities and the far atoms' potentials.", "lab_check_and_known_error": "This kind missed its lab check for levels, sites and ionisation energies, and passed it for the type of doping. The levels were measured by tunnelling in Mo and W dichalcogenides on substrates, while these sheets are free, and are themselves uncertain by 0.1 to 0.35 eV. With spin–orbit shifts added, HSE06's one-electron levels missed 21 measured depths by 0.30 eV on average (14% of the gap, against a mark of 10%), mostly by being shallower, and ordered 87% of clearly different pairs rightly. Its charge transition levels missed 12 by 0.29 eV (15%), the screened hybrid's by 0.27 (14%), and both ordered only 55% rightly. HSE06 had the measured type of doping in 24 of 26 cases, and the site, shape or spin in 10 of 14, some of them measured on thicker crystals, and two hosts' ionisation energies missed by 3% on average. Before doubtful measurements were set aside those were 25 of 29, 10 of 15 and, for three hosts, 6%. No formation energy was checked against a measurement. In r²SCAN+rVV10, and mostly in Mo and W dichalcogenides, a cell about twice as large moved formation energies and levels by 0.02 eV on average (under 1% of the mean energy or gap), though a shallow carrier's can move by 0.2. In that functional VASP repeated 49 formation energies to 0.02 eV on average (0.7% of their mean size), and 99 levels to under 0.01 eV (0.3% of the gap). In 59 cases from across this kind, a search with three times the starts found an HSE06 state that was over 0.1 eV lower (4% of a typical gap) at 10 of 195 charges, by up to 0.85 eV, though at none in a Mo or W dichalcogenide.", "definitions": "A defect counts as named while its guests stay near their sites and no other atom leaves its own by most of a bond. Other defects of the same atoms, such as swaps, weren't searched in full. Charge transition levels are thermodynamic, between the lowest shapes and spins found at each charge, and include the weakly screened energy of charging a sheet in vacuum. Of the band gaps, only the screened hybrid's and G₀W₀'s have that energy too, so a level just beyond another method's edge (a negative depth) can be inside a free sheet's gap. The screened hybrid's depths can be a few tenths of an eV too large, as its gap is mostly wider than G₀W₀'s and lacks spin–orbit coupling. A substrate or a dielectric would narrow the gap, and make donors and acceptors shallower. A carrier spreads over the cell if its mean weight on the outer half of the atoms is over 60% of that on all. A charge that is only such a carrier isn't counted, and a method that doesn't hold a charge has no value for its levels. A defect that is positive at mid-gap acts as a donor, and one that is negative as an acceptor, while a neutral one may still be a deep trap. There two charges are given where a level lies within 0.1 eV, and a neutral defect's spread carrier counts as given up. The screening length is 2π times the in-plane polarisability. One-electron levels are Kohn–Sham eigenvalues above that method's valence band, aligned by the far atoms with no charge correction. They're among the ten bands on either side of the last filled one, less those that spread over the cell. Without spin or spin–orbit coupling each holds two electrons. HSE06's solid reservoirs have r²SCAN+rVV10's cells, which are scaled to its own minimum unless they hold layers, chains or molecules. In a limit that is rich in one of the host's elements, the monolayer sets the other's, and no further compound is considered. A method in which the monolayer is unstable against its elements has no such limits. Heights count from the bent sheet, and nearest atoms are in Å from the defect's middle, with z along the normal. Moments are Hirshfeld's. A small v is a vacancy.", "notes": ["HSE06 suits metals poorly, so its formation energies that rest on metallic Os are less sure, though the levels don't rest on that. In HSE06, r²SCAN+rVV10 and rev-vdW-DF2 that metal has a cohesion of about 7.5, 8.6 and 8.7 eV an atom.", "Os_S(-1) is counted, in r²SCAN+rVV10 and the runs that start from it, with another shape. There: One Os lies 0.24 Å inwards and 0.80 Å sideways from a site of S, with 4 Mo at 2.33 (×2), 2.84 and 3.11 Å and 2 S at 2.50 Å.", "At the charge +2, HSE06 didn't hold a further hole at the defect.", "In HSE06 the level to the charge -2 lies well inside the conduction band, and isn't listed.", "In HSE06 the charge -1 is stable over less than 0.15 eV, which is within the method's error."], "host_values": {"lattice_constants_Å": {"HSE06": [3.15], "r²SCAN+rVV10": [3.172], "rev-vdW-DF2": [3.17]}, "bonds_in_HSE06_Å": {"Mo–S": [2.39]}, "band_gap_eV": {"HSE06": 2.22, "screened hybrid": 2.75, "r²SCAN+rVV10": 1.77, "rev-vdW-DF2": 1.73, "r²SCAN+rVV10 with spin–orbit coupling": 1.73, "G₀W₀ from r²SCAN, on HSE06's structure": 2.49}, "valence_band_from_the_vacuum_eV": {"HSE06": -6.38, "screened hybrid": -6.66, "r²SCAN+rVV10": -6.16, "rev-vdW-DF2": -6.16, "r²SCAN+rVV10 with spin–orbit coupling": -6.12}, "static_screening_length_in_r²SCAN+rVV10_Å": 42.2, "formation_energy_eV_per_formula_unit": {"HSE06": -2.92, "r²SCAN+rVV10": -2.78, "rev-vdW-DF2": -2.68}}, "formation_energy_when_neutral_eV": {"from hcp Os and α-S": {"HSE06": 6.02, "r²SCAN+rVV10": 6.35, "rev-vdW-DF2": 6.3}, "on the two limits": "They are lower bounds, since a guest's own compounds with the host's elements may form first, which can raise them by several eV.", "Mo-rich, with Os from hcp Os": {"HSE06": 4.56, "r²SCAN+rVV10": 4.96, "rev-vdW-DF2": 4.96}, "S-rich, with Os from hcp Os": {"HSE06": 6.02, "r²SCAN+rVV10": 6.35, "rev-vdW-DF2": 6.3}}, "charge_with_the_Fermi_level_at_mid_gap": {"HSE06": "0", "screened hybrid": "0", "r²SCAN+rVV10": "0", "rev-vdW-DF2": "0"}, "charges_stable_within_the_gap": {"HSE06": [1, 0, -1], "screened hybrid": [1, 0, -1]}, "charge_transition_levels": [{"transition": "(+1/0)", "from_the_vacuum_eV": {"HSE06": -5.64, "screened hybrid": -5.65, "r²SCAN+rVV10": -5.67, "rev-vdW-DF2": -5.77, "r²SCAN+rVV10 with spin–orbit coupling": -5.72}, "above_the_valence_band_eV": {"HSE06": 0.73, "screened hybrid": 1.01, "r²SCAN+rVV10": 0.5, "rev-vdW-DF2": 0.39, "r²SCAN+rVV10 with spin–orbit coupling": 0.4}, "below_the_conduction_band_eV": {"HSE06": 1.49, "screened hybrid": 1.74, "r²SCAN+rVV10": 1.27, "rev-vdW-DF2": 1.34, "r²SCAN+rVV10 with spin–orbit coupling": 1.33}}, {"transition": "(0/-1)", "caution": "Some of these results are doubtful; see the notes after them.", "from_the_vacuum_eV": {"HSE06": -4.19, "screened hybrid": -4.23, "r²SCAN+rVV10": -4.41, "rev-vdW-DF2": -4.63, "r²SCAN+rVV10 with spin–orbit coupling": -4.42}, "above_the_valence_band_eV": {"HSE06": 2.18, "screened hybrid": 2.43, "r²SCAN+rVV10": 1.75, "rev-vdW-DF2": 1.53, "r²SCAN+rVV10 with spin–orbit coupling": 1.7}, "below_the_conduction_band_eV": {"HSE06": 0.04, "screened hybrid": 0.33, "r²SCAN+rVV10": 0.02, "rev-vdW-DF2": 0.2, "r²SCAN+rVV10 with spin–orbit coupling": 0.02}, "notes_on_the_results": {"caution": ["At the charge -1, r²SCAN+rVV10 has another shape or spin than HSE06, and rev-vdW-DF2 starts from that."]}}], "agreement_of_the_methods": "HSE06, r²SCAN+rVV10 and rev-vdW-DF2 agree on the sign of the formation energy from the elements, and span 0.33 eV, or 5% of the largest. HSE06, screened hybrid, r²SCAN+rVV10 and rev-vdW-DF2 agree on its charge at mid-gap. From the vacuum, the 4 functionals' (+1/0) levels span 0.13 eV, or 6% of HSE06's gap. From the vacuum, the 4 functionals' (0/-1) levels span 0.44 eV, or 20% of HSE06's gap.", "states": [{"charge": 1, "method": "HSE06", "net_spin_μB": 3, "structure": "One Os lies 0.27 Å outwards from a site of S, with 3 Mo at 2.60 Å.", "largest_moments_μB": ["Os 2.57", "Mo 0.06", "Mo 0.06", "Mo 0.06"], "Bader_charges_e": ["Os +0.14"], "one_electron_levels_in_the_gap_eV": {"HSE06": ["1.85 (×2): up, empty, 58% on Mo, 26% on S, 16% on Os", "1.53 (×2): down, empty, 60% on Os, 22% on Mo, 18% on S", "1.75: down, empty, 60% on Os, 21% on Mo, 19% on S", "2.05 (×2): down, empty, 64% on Mo, 21% on S, 15% on Os"], "r²SCAN+rVV10 with spin–orbit coupling": ["0.64: empty", "1.05: empty", "1.09: empty", "1.40: empty", "1.47: empty", "1.51: empty", "1.61: empty"]}, "charge_correction_eV": 0.82, "nearest_atoms": ["Os 0.00 0.00 1.76", "Mo -1.57 0.91 -0.11", "Mo -0.01 -1.81 -0.11", "Mo 1.56 0.91 -0.11", "S 1.55 -2.67 1.50", "S 3.08 -0.01 1.50", "S 1.53 2.68 1.50", "S -3.10 -0.01 1.50", "S -1.56 -2.67 1.50", "S -1.54 2.68 1.50", "S -0.01 0.00 -1.66"]}, {"charge": 0, "method": "HSE06", "net_spin_μB": 2, "structure": "One Os lies 0.28 Å outwards from a site of S, with 3 Mo at 2.59 and 2.62 (×2) Å.", "largest_moments_μB": ["Os 1.92", "Mo -0.07", "Mo 0.06", "Mo -0.05"], "Bader_charges_e": ["Os -0.03"], "one_electron_levels_in_the_gap_eV": {"HSE06": ["0.06: up, filled, 52% on Mo, 28% on Os, 20% on S", "0.65: down, filled, 60% on Os, 23% on Mo, 16% on S"], "r²SCAN+rVV10 with spin–orbit coupling": ["0.10: filled", "0.35: filled", "0.77: filled", "1.45: empty", "1.57: empty"]}, "nearest_atoms": ["Os 0.00 0.00 1.77", "Mo -0.02 -1.79 -0.10", "Mo -1.59 0.93 -0.10", "Mo 1.55 0.92 -0.10", "S 3.05 0.00 1.50", "S 1.54 -2.65 1.49", "S -3.09 0.01 1.50", "S -1.57 -2.65 1.49", "S -1.56 2.70 1.50", "S 1.52 2.70 1.49", "S -0.02 0.02 -1.64"]}, {"charge": -1, "method": "HSE06", "net_spin_μB": 1, "structure": "One Os lies 0.20 Å outwards from a site of S, with 3 Mo at 2.51 and 2.58 (×2) Å.", "largest_moments_μB": ["Os 1.06", "Mo -0.09", "Mo -0.09", "Mo 0.07"], "Bader_charges_e": ["Os -0.20"], "one_electron_levels_in_the_gap_eV": {"HSE06": ["0.43: up, filled, 40% on Os, 39% on Mo, 20% on S", "0.80: up, filled, 54% on Os, 28% on Mo, 18% on S", "0.84: up, filled, 56% on Os, 26% on Mo, 19% on S", "1.21 (×2): down, filled, 58% on Os, 24% on Mo, 18% on S"], "r²SCAN+rVV10 with spin–orbit coupling": ["0.36: filled", "0.39: filled", "0.64: filled", "0.73: filled", "1.07: filled"]}, "charge_correction_eV": 0.73, "nearest_atoms": ["Os 0.00 0.00 1.70", "Mo 0.00 -1.78 -0.07", "Mo -1.62 0.93 -0.08", "Mo 1.62 0.93 -0.08", "S 1.56 -2.64 1.50", "S -1.56 -2.64 1.50", "S -1.57 2.69 1.51", "S 1.57 2.69 1.51", "S -3.12 0.03 1.50", "S 3.12 0.03 1.50", "S 0.00 0.03 -1.60"], "next_states_found": [{"higher_by_eV": {"HSE06": 0.02}, "net_spin_μB": 1, "structure": "One Os lies 0.22 Å inwards and 0.80 Å sideways from a site of S, with 4 Mo at 2.32 (×2), 2.83 and 3.10 Å and 2 S at 2.48 Å."}, {"higher_by_eV": {"HSE06": 0.2}, "net_spin_μB": 3, "structure": "One Os lies 0.27 Å outwards from a site of S, with 3 Mo at 2.58, 2.60 and 2.68 Å."}]}], "run_times": ["r²SCAN+rVV10 single point in our DFT code (48 atoms): 16 s on 4 vCPUs (AMD EPYC).", "r²SCAN+rVV10 rough relaxations of the search, up to eight in turn, in our DFT code, 24 runs (48 atoms): 46 to 1,363 s each on 4 vCPUs (AMD EPYC 9755).", "relaxations with a learned potential, and not DFT (48 atoms): 4 s on one shared H100.", "r²SCAN+rVV10 single point in our DFT code, 6 runs (108 atoms): 28 to 158 s each on 16 vCPUs (AMD EPYC, AMD EPYC 9755, Intel Xeon 6975P-C).", "r²SCAN+rVV10 relaxation in our DFT code, 13 runs (108 atoms): 141 to 582 s each on 16 vCPUs (AMD EPYC 9755, Intel Xeon 6975P-C, Intel Xeon Platinum 8488C).", "HSE06 single point in our DFT code (108 atoms): 13 s on one H200.", "HSE06 relaxation in our DFT code, 8 runs (108 atoms): 13 to 32 s each on one H100.", "HSE06 search for a lower electronic state in our DFT code, 6 runs (108 atoms): 35 to 118 s each on one H100.", "r²SCAN+rVV10 search for a lower electronic state in our DFT code, 6 runs (108 atoms): 340 to 920 s each on 16 vCPUs (AMD EPYC 9755).", "screened hybrid single point in our DFT code (108 atoms): 24 s on one H200.", "screened hybrid single point with a search for a lower electronic state in our DFT code, 4 runs (108 atoms): 53 to 190 s each on one H100.", "rev-vdW-DF2 single point in our DFT code (108 atoms): 21 s on 16 vCPUs (AMD EPYC).", "rev-vdW-DF2 relaxation with a search for a lower electronic state in our DFT code, 4 runs (108 atoms): 103 to 401 s each on 16 vCPUs (AMD EPYC 9755).", "r²SCAN+rVV10 spin–orbit single point in our DFT code (108 atoms): 11 s on one H200.", "r²SCAN+rVV10 spin–orbit single point with a search for a lower electronic state in our DFT code, 4 runs (108 atoms): 20 to 47 s each on one H100."]}